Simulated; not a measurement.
{"formula": "MnNiRuGe", "space_group": "F-43m", "property": "plasma frequency and Fermi velocity", "method": {"name": "r²SCAN", "program": "The DFT code and BoltzTraP2 26.3.1", "known_error": "In our tests on 28 metals, its plasma frequencies missed the measured ones by 13% in the median and were mostly too high, most of all in the magnets Fe and FeSn, at 1.7 and 2.6 times the measured."}, "notes": ["BoltzTraP2 interpolated the bands from 145 irreducible k-points. The sums over the Fermi surface are at 300 K, without spin–orbit coupling. The plasma frequency is Drude's, unscreened. All electrons are taken to have one mean free path λ, which isn't calculated. Correlations that make electrons heavier are left out.", "These are the figures of the magnetic order that is given, and can change much with that order.", "The remaining notes are on the crystal's structure and ground state.", "r²SCAN can give a metal moments that are too large, or that the real one lacks, and can choose the wrong order."], "structure": {"cell": {"a": 5.91}, "sites": [["Mn", "4a", 0, 0, 0], ["Ni", "4c", 0.25, 0.25, 0.25], ["Ru", "4d", 0.75, 0.75, 0.75], ["Ge", "4b", 0.5, 0.5, 0.5]], "relaxed_in": "r²SCAN", "starting_structure": "a calculated one from the Open Quantum Materials Database"}, "values": {"plasma_frequency_eV": 4.64, "rms_fermi_velocity_1e5_m_per_s": 6.36, "resistivity_times_mean_free_path_1e-16_ohm_m2": 15.8, "spin_polarisation_of_current_percent": 100}, "ground_state": {"method": "r²SCAN", "program": "dft", "energy_above_hull_meV_per_atom": 44, "magnetic_order": "ferromagnetic"}, "notes_on_the_results": {"notes": ["The mean plasma frequency is 4.63 eV for the majority spin and 0.19 eV for the minority spin, which add in squares. In these sums the two spins have 0.26 and 0.01 states per eV and atom, with root-mean-square velocities of 6.42 and 1.78 × 10⁵ m/s. With one relaxation time, the current's spin polarisation is 100%, in favour of the majority spin."]}, "run_times": {"this_property": ["r²SCAN single point with band energies, 3 runs (4 atoms, 16×16×16 k-mesh, spin-polarised): from 39 s (bands at 320 k-points) to 52 s (bands at 145 k-points) on 4 vCPUs (Intel Xeon), summing to 2.4 min.", "BoltzTraP2, band interpolation and Boltzmann transport, 2 runs (4 atoms, 8 bands): 16 s (56 irreducible k-points) and 16 s (145 irreducible k-points) on 4 vCPUs (AMD EPYC).", "Together these used 12 vCPU-minutes."]}}